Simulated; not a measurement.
{"material": "Cd(0001) on Pb-ended PbTiO₃(100) (tetragonal perovskite structure)", "family": "metal films on oxides and halides", "design": {"metal": "Cd(0001)", "substrate": "PbTiO3(100):Pb"}, "interface": "Cd(0001) on Pb-ended PbTiO₃(100) (tetragonal perovskite structure)", "metal_structure": "hcp", "model": "A clean film on a clean face, at 0 K. It is strained to a common cell with at least six of its atoms to a layer, and never to a smaller one or a multiple of that, even where the two lattices match, so it usually meets the face at many different sites. The work of adhesion is the work to part them, or twice the metal's surface energy if that is less. The contact angle follows from it by the Young–Dupré equation.", "method": "r²SCAN+rVV10 with PAW, in the DFT code. The learned potential PET-MAD searched for the face's reconstruction and the film's placing, and DFT relaxed the lowest that it found, with the ceramic's lower half held and the film's outer layers rigid. There is no dipole correction. Each material's crystal, the ceramic's surface energy and the metal's were calculated once beforehand, and aren't among this design's timed runs. The crystals are from the DFT code, and a surface energy whose method isn't given above is from the DFT code.", "check_against_measurements": {"summary": "The work of adhesion was compared with published wetting, mostly read at second hand (Harding 1970, Ogino 1973, Li 1992, Gladkikh 2015, and others). Nearly all is of liquid drops, whose works were divided by 0.78, the median ratio of the liquids' measured tensions to the calculated surface energies. On 46 pairs, changes were 0.73 J/m² off, against 0.84 for predicting none, but changes of substrate alone were no better than predicting none, and Fe, Co and Ni on silica came out about 1 J/m² too low. So the least change is supported only for a change of metal. A single contact angle, fitted to all pairs, does better, at 0.60. Pairs that reacted in the laboratory were left out, though some are allowed here, such as Ti on MgO. The angle was not scored, and the height and the barrier are unchecked. Three pairs that were found later, on Y₂O₃ and BaTiO₃, were missed by 0.4 to 0.6 J/m², and leave those figures nearly as they are. Only 16 of the listed crystals were compared, so the rest are unchecked, as are films of Sb, Bi and compounds.", "properties": {"work of adhesion": {"bar": "missed, with an error in a change of 0.73 J/m² where at most 0.45 was allowed, and 73% of signs right where 80% were needed", "least_change_taken_as_resolved": "0.8 J/m²"}}, "failed": {"a work of adhesion's change between two substrates": "an error in a change of 0.68 J/m², against a bar of 0.45 and 0.60 for predicting no change"}}, "warnings": ["This face's ending names its highest atoms, or an ionic crystal's highest cation, which needn't make up its whole outer plane.", "A barrier below about 1 eV may be no barrier at all, since r²SCAN's Fermi level stops near its own conduction edge, which lies up to 0.8 eV below HSE06's.", "There is no Hubbard U, and no spin unless the metal is a magnet, so electrons that pass to the oxide's cations are poorly described.", "There is no spin–orbit coupling, which weakens the bonds of metallic bismuth, and lowers the conduction edge of a compound of lead or bismuth."], "work_of_adhesion_J_per_m2": 0.55, "work_to_part_J_per_m2": 0.55, "work_to_part_before_sides_relax_J_per_m2": 0.69, "work_to_part_by_PET_MAD_J_per_m2": 0.25, "given_back_as_sides_relax_J_per_m2": {"film": 0.1, "ceramic": 0.04}, "contact_angle_degrees": 79, "metal_surface_energy_J_per_m2": 0.46, "ceramic_surface_energy_mean_of_both_faces_J_per_m2": 1.07, "first_layer_above_highest_ceramic_atom_angstrom": 2.98, "first_layer_to_nearest_ceramic_atom": {"Cd–Ti": {"least_angstrom": 4.28, "mean_angstrom": 5.15, "film_atoms": 9, "film_atoms_near_the_least": 2, "near_means_within_angstrom": 0.35}, "Cd–O": {"least_angstrom": 2.43, "mean_angstrom": 3.45, "film_atoms": 9, "film_atoms_near_the_least": 2, "near_means_within_angstrom": 0.35}, "Cd–Pb": {"least_angstrom": 3.38, "mean_angstrom": 3.51, "film_atoms": 9, "film_atoms_near_the_least": 9, "near_means_within_angstrom": 0.35}}, "in_the_top_angstrom_of_a_cell_of_the_bare_face": "1 Pb and 1 O", "area_angstrom2": 65.3, "film_principal_strains": [0.0046, -0.0535], "angle_as_laid_between_film_shortest_in_plane_bond_and_face_shortest_repeat_degrees": 28.5, "k_mesh": [4, 3, 1], "electron_barrier_with_HSE06_edges_eV": 0.94, "ceramic_HSE06_gap_on_its_mesh_eV": 2.92, "barrier_range_over_the_middle_atoms_eV": 0.15, "barrier_definition": "The bulk's HSE06 conduction edge, lined up on the electrostatic potential at the slab's middle atoms, less the slab's r²SCAN+rVV10 Fermi level. The range is the span of those atoms' line-ups. That span is between single sites of a thin, relaxed slab, and isn't the mean's error. In 173 test designs the innermost atoms alone moved the mean by at most about 0.25 eV.", "crystals": ["PbTiO₃ is indexed in P4mm, with a = 3.874 Å, c = 4.215 Å, as DFT relaxed it. It started from the Crystallography Open Database's entry 2107521, which PET-MAD relaxed first."], "structure_relaxed_by_PET_MAD": {"cell_angstrom": [[0.0, 8.43, 0.0], [-7.749, -4.215, 0.0], [0.0, 0.0, 32.707]], "elements": ["Ti", "Ti", "Ti", "Ti", "O", "O", "O", "O", "O", "O", "O", "O", "Pb", "Pb", "Pb", "Pb", "O", "O", "O", "O", "Ti", "Ti", "Ti", "Ti", "O", "O", "O", "O", "O", "O", "O", "O", "Pb", "Pb", "Pb", "Pb", "O", "O", "O", "O", "Ti", "Ti", "Ti", "Ti", "O", "O", "O", "O", "O", "O", "O", "O", "Pb", "Pb", "Pb", "Pb", "O", "O", "O", "O", "Cd", "Cd", "Cd", "Cd", "Cd", "Cd", "Cd", "Cd", "Cd", "Cd", "Cd", "Cd", "Cd", "Cd", "Cd", "Cd", "Cd", "Cd", "Cd", "Cd", "Cd", "Cd", "Cd", "Cd", "Cd", "Cd", "Cd", "Cd", "Cd", "Cd", "Cd", "Cd", "Cd", "Cd", "Cd", "Cd"], "positions_angstrom": [[-1.937, 1.942, 5.698], [-1.937, 6.157, 5.698], [-5.812, -2.273, 5.698], [-5.812, 1.942, 5.698], [-1.938, 3.693, 5.649], [-1.938, -0.522, 5.649], [-5.812, -0.522, 5.649], [-5.812, 3.693, 5.649], [-3.875, 1.622, 5.5], [-3.875, 5.837, 5.5], [-0.0, 1.622, 5.5], [-0.0, 5.837, 5.5], [-3.874, -0.057, 7.38], [-3.874, 4.158, 7.38], [0.0, 8.373, 7.38], [0.0, 4.158, 7.38], [-1.938, 1.634, 7.504], [-1.938, 5.849, 7.504], [-5.812, -2.581, 7.504], [-5.812, 1.634, 7.504], [-1.937, 1.966, 9.474], [-1.937, 6.181, 9.474], [-5.812, -2.249, 9.474], [-5.812, 1.966, 9.474], [-1.937, 3.73, 9.474], [-1.937, -0.485, 9.474], [-5.812, -0.485, 9.474], [-5.812, 3.73, 9.474], [-3.874, 1.606, 9.474], [-3.874, 5.821, 9.474], [0.0, 1.606, 9.474], [0.0, 5.821, 9.474], [-3.872, 0.034, 11.352], [-3.873, 4.25, 11.36], [0.01, 0.036, 11.345], [-0.008, 4.251, 11.345], [-1.951, 1.601, 11.407], [-1.935, 5.814, 11.393], [-5.813, -2.616, 11.394], [-5.795, 1.601, 11.406], [-1.93, 1.952, 13.395], [-1.944, 6.196, 13.39], [-5.796, -2.234, 13.39], [-5.809, 1.952, 13.394], [-1.921, 3.717, 13.384], [-1.941, -0.456, 13.419], [-5.799, -0.458, 13.416], [-5.818, 3.717, 13.383], [-3.868, 1.578, 13.423], [-3.871, 5.794, 13.344], [-7.743, -2.63, 13.354], [-7.746, 1.585, 13.353], [-3.865, 0.152, 15.289], [-3.866, 4.384, 15.285], [0.05, 0.061, 15.162], [-0.032, 4.28, 15.16], [-1.891, 1.585, 15.31], [-1.943, 5.765, 15.22], [-5.801, -2.667, 15.222], [-5.847, 1.584, 15.305], [-14.21, 3.401, 18.578], [-9.171, 6.18, 17.694], [-14.214, 0.554, 18.501], [-11.605, 4.788, 18.868], [-8.994, 3.403, 18.573], [-14.024, 6.184, 17.703], [-11.593, 1.979, 18.56], [-8.998, 8.975, 18.477], [-11.595, 7.585, 18.766], [-8.152, 7.543, 21.387], [-10.71, 6.147, 21.498], [-8.14, 4.734, 21.469], [-13.332, 4.739, 21.597], [-10.718, 3.328, 21.581], [-8.119, 10.354, 21.2], [-13.317, 1.927, 21.422], [-10.716, 8.959, 21.551], [-13.321, 7.542, 21.512], [-14.092, 3.326, 24.421], [-8.926, 6.136, 24.421], [-14.092, 0.516, 24.421], [-11.509, 4.731, 24.421], [-8.926, 3.326, 24.421], [-14.092, 6.136, 24.421], [-11.509, 1.921, 24.421], [-8.926, 8.946, 24.421], [-11.509, 7.541, 24.421], [-8.065, 7.54, 27.207], [-10.648, 6.136, 27.207], [-8.065, 4.731, 27.207], [-13.231, 4.731, 27.207], [-10.648, 3.326, 27.207], [-8.065, 10.35, 27.207], [-13.231, 1.921, 27.207], [-10.648, 8.946, 27.207], [-13.231, 7.54, 27.207]]}, "structure_relaxed_by_DFT": {"cell_angstrom": [[0.0, 8.43, 0.0], [-7.749, -4.215, 0.0], [0.0, 0.0, 32.707]], "elements": ["Ti", "Ti", "Ti", "Ti", "O", "O", "O", "O", "O", "O", "O", "O", "Pb", "Pb", "Pb", "Pb", "O", "O", "O", "O", "Ti", "Ti", "Ti", "Ti", "O", "O", "O", "O", "O", "O", "O", "O", "Pb", "Pb", "Pb", "Pb", "O", "O", "O", "O", "Ti", "Ti", "Ti", "Ti", "O", "O", "O", "O", "O", "O", "O", "O", "Pb", "Pb", "Pb", "Pb", "O", "O", "O", "O", "Cd", "Cd", "Cd", "Cd", "Cd", "Cd", "Cd", "Cd", "Cd", "Cd", "Cd", "Cd", "Cd", "Cd", "Cd", "Cd", "Cd", "Cd", "Cd", "Cd", "Cd", "Cd", "Cd", "Cd", "Cd", "Cd", "Cd", "Cd", "Cd", "Cd", "Cd", "Cd", "Cd", "Cd", "Cd", "Cd"], "positions_angstrom": [[-1.937, 1.942, 5.698], [-1.937, 6.157, 5.698], [-5.812, -2.273, 5.698], [-5.812, 1.942, 5.698], [-1.938, 3.693, 5.649], [-1.938, -0.522, 5.649], [-5.812, -0.522, 5.649], [-5.812, 3.693, 5.649], [-3.875, 1.622, 5.5], [-3.875, 5.837, 5.5], [-0.0, 1.622, 5.5], [-0.0, 5.837, 5.5], [-3.874, -0.057, 7.38], [-3.874, 4.158, 7.38], [0.0, 8.373, 7.38], [0.0, 4.158, 7.38], [-1.938, 1.634, 7.504], [-1.938, 5.849, 7.504], [-5.812, -2.581, 7.504], [-5.812, 1.634, 7.504], [-1.937, 1.966, 9.474], [-1.937, 6.181, 9.474], [-5.812, -2.249, 9.474], [-5.812, 1.966, 9.474], [-1.937, 3.73, 9.474], [-1.937, -0.485, 9.474], [-5.812, -0.485, 9.474], [-5.812, 3.73, 9.474], [-3.874, 1.606, 9.474], [-3.874, 5.821, 9.474], [0.0, 1.606, 9.474], [0.0, 5.821, 9.474], [-3.872, 0.031, 11.353], [-3.874, 4.24, 11.357], [0.009, 0.03, 11.346], [-0.007, 4.245, 11.346], [-1.95, 1.609, 11.389], [-1.936, 5.821, 11.377], [-5.811, -2.609, 11.377], [-5.796, 1.609, 11.39], [-1.927, 1.957, 13.379], [-1.945, 6.208, 13.363], [-5.8, -2.221, 13.363], [-5.814, 1.956, 13.377], [-1.923, 3.73, 13.355], [-1.948, -0.44, 13.382], [-5.798, -0.44, 13.381], [-5.818, 3.728, 13.353], [-3.87, 1.598, 13.383], [-3.873, 5.814, 13.303], [-7.74, -2.61, 13.308], [-7.752, 1.608, 13.311], [-3.865, 0.156, 15.236], [-3.872, 4.391, 15.225], [0.064, 0.081, 15.136], [-0.058, 4.302, 15.139], [-1.877, 1.599, 15.275], [-1.949, 5.783, 15.192], [-5.799, -2.65, 15.193], [-5.858, 1.599, 15.273], [-14.193, 3.377, 18.396], [-9.11, 6.18, 17.647], [-14.192, 0.554, 18.369], [-11.589, 4.78, 18.589], [-8.975, 3.371, 18.394], [-14.058, 6.181, 17.631], [-11.581, 1.971, 18.406], [-8.977, 8.982, 18.38], [-11.585, 7.576, 18.483], [-8.168, 7.57, 21.172], [-10.735, 6.171, 21.222], [-8.171, 4.766, 21.184], [-13.35, 4.769, 21.261], [-10.746, 3.356, 21.287], [-8.158, 10.383, 21.133], [-13.347, 1.95, 21.201], [-10.748, 8.978, 21.264], [-13.341, 7.567, 21.227], [-14.148, 3.34, 24.054], [-8.982, 6.15, 24.054], [-14.148, 0.53, 24.054], [-11.565, 4.745, 24.054], [-8.982, 3.34, 24.054], [-14.148, 6.15, 24.054], [-11.565, 1.935, 24.054], [-8.982, 8.96, 24.054], [-11.565, 7.555, 24.054], [-8.121, 7.555, 26.84], [-10.704, 6.15, 26.84], [-8.121, 4.745, 26.84], [-13.287, 4.745, 26.84], [-10.704, 3.34, 26.84], [-8.121, 10.365, 26.84], [-13.287, 1.935, 26.84], [-10.704, 8.96, 26.84], [-13.287, 7.555, 26.84]]}, "run_times": ["search of a film's placings with PET-MAD (96 atoms): 74 s on 16 vCPUs (AMD EPYC).", "r²SCAN+rVV10 relaxation of a slab, 5 runs (36 to 96 atoms): 60 to 330 s each on 16 vCPUs (AMD EPYC).", "r²SCAN+rVV10 relaxation of a joined cell (96 atoms): 528 s on 16 vCPUs (Intel Xeon).", "r²SCAN+rVV10 relaxation of a bare slab, 2 runs (60 atoms): 142 to 166 s each on 16 vCPUs (AMD EPYC, Intel Xeon).", "r²SCAN+rVV10 relaxation of a bare film in the DFT code, 2 runs (36 atoms): 124 to 190 s each on 16 vCPUs (AMD EPYC, Intel Xeon).", "r²SCAN+rVV10 single point of a crystal (5 atoms): 5 s on 16 vCPUs (AMD EPYC).", "HSE06 single point of a crystal (5 atoms): 7 s on 16 vCPUs (AMD EPYC).", "r²SCAN+rVV10 single point of a joined cell (96 atoms): 81 s on 16 vCPUs (AMD EPYC)."]}